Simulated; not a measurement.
{"property": "XPS core-level shifts at a defect", "host": "monoclinic HfO₂", "formula": "HfO2", "space_group": "P2_1/c", "defect": "S on a site of O", "symbol": "S_O(0)", "charge": 0, "series": ["Core-level shifts of the host's atoms around a guest on a site of O in monoclinic HfO₂"], "method": "Every value is calculated by DFT, and not measured, in the plane-wave PAW program VASP 6.6.1. The cell has 144 sites, on a lattice from r²SCAN in our DFT code, with one mean-value k-point, a cutoff of 410 eV and the PAW files Hf_sv_GW, O and S_GW. The start is the lowest state of this charge in an earlier search of many sites, shapes and spins, in r²SCAN and HSE06. Its relaxation is in the meta-GGA r²SCAN, as a closed shell. That state's bonds, charges and core levels are used to choose at most three atoms, within 5.5 Å of the defect. On that structure, r²SCAN, the screened hybrid HSE06 and the GGA PBEsol give each one's binding energy as the difference of two total energies (ΔSCF), without and with a whole core hole. Its electron leaves the cell, the valence electrons relax, and the atoms and the other core electrons are held. The hole has no spin, and there is no spin–orbit coupling. Such an energy holds a constant of the PAW file, so only its shift is given, from a reference in the same supercell. Our own code aligns each cell with the perfect one by its far atoms' core levels, and takes out the potential of a charged defect's images, as Kumagai and Oba's point charges (Phys. Rev. B 89, 195205) in the crystal's calculated static permittivity. Bader charges are from critic2, with the smooth valence density summed in the whole density's basins, so they can differ from all-electron ones. The warm-ups start from neutral atoms' density, which in a charged cell draws a harmless warning from VASP's mixer (BRMIX).", "definitions": "A positive shift is to a higher binding energy. It's that between two peaks of one sample, with one Fermi level, in the limit of few defects. A defect that moves the Fermi level also moves all the peaks together, which isn't counted. A charged defect's own potential is counted, with no screening by free carriers or by a nearby defect of the other sign. The initial-state part is from the Kohn–Sham core level in the ground state, and the screening part is the rest, which is negative where the electrons screen the hole better than at the reference. The final state is the one that an SCF with a closed shell reached, and there are no satellites, widths or intensities. Few atoms lie beside a dilute defect, so a shift doesn't show that its peak could be seen. A small v is a vacancy.", "lab_check": "This method missed its lab check, whose mark was a mean miss of 25%. On 36 shifts of a host's atom with one or two known bonds changed, r²SCAN's mean miss was 0.63 eV, or 56% of the measured shifts' mean size (59% in HSE06 and 52% in PBEsol). Of the 34 that were measured at 0.3 eV or more, it gave 33 the right sign and 1 almost no shift, but it gave the smaller shift of Si–H in silicon the wrong sign. All are lines of O, C, Si, Ge or As, so no metal's line was checked, and none was measured at a lone defect in a bulk crystal. They are of the same bond at a surface, at an interface or in a film, where its strain, screening and charge differ. Our shift was too large in 13 of the 14 where our defect was charged (mostly O–H), and too small in 15 of the 22 where it was neutral. On 6 shifts between two forms of a guest, mostly in heavily doped or implanted samples, r²SCAN's mean miss was 2.55 eV (89%), with every sign right. Most of that miss is from two shifts in SiO₂ between forms of opposite charge, which it made about 2.5 times too large.", "known_error": "In our tests in r²SCAN, a cell about twice as large moved 35 shifts at 16 charged defects by a mean 0.02 eV (1.5% of their mean size) and at most 0.08, and 12 shifts at 6 neutral ones by a mean 0.04 eV (6%) and at most 0.15, at a deep defect in silicon. A cutoff of 600 eV with harder PAW files for the light elements moved 20 shifts by a mean 0.01 eV (0.7%). Like atoms' core levels in the perfect cells differ by up to 0.04 eV, and mostly by under 0.01, so a shift of under 0.1 eV means little. Searching 61 defects again, with three times the random moves, found a lower state at 7 of their 183 stable charges (4%).", "notes": ["A list of an atom's neighbours stops at twelve or fourteen, and may skip mere contacts, so more atoms can lie within its range of lengths.", "S's own line isn't given, as this defect is the reference for S's other forms in this crystal.", "In our tests on a few gas molecules, this PAW file for Hf, with its frozen core, made Hf 4f shifts from the HfO₂ molecule's line about 0.3 eV (19%) larger than all-electron ΔSCF's in PySCF."], "lines": [{"line": "Hf 4f", "atom": "Hf2", "which": "the Hf whose bonds the defect changes most, or one of several such, which is on or near a site of its own, 2.4 Å from the nearest part of the defect", "neighbours_in_r²SCAN": "6 O at 2.04 to 2.34 Å and 1 S at 2.37 Å", "Bader_charge_in_r²SCAN_e": 2.54, "against": "the line of Hf in the perfect crystal", "shift_eV": {"r²SCAN": -0.26, "HSE06": -0.27, "PBEsol": -0.25}, "agreement_between_methods": "The three methods agree on the sign. They span 0.02 eV, or 8% of their mean size.", "parts_in_r²SCAN_eV": {"initial_state": -0.1, "screening": -0.16}, "alignment_and_images_included_in_r²SCAN_eV": 0.07, "reference_sites_in_r²SCAN": [{"neighbours": "7 O at 2.04 to 2.25 Å", "Bader_charge_e": 2.65}]}, {"line": "O 1s", "atom": "O20", "which": "of the O at and around the defect, the one with the largest initial-state shift, which is on or near a site of its own, 4.3 Å from the nearest part of the defect", "neighbours_in_r²SCAN": "4 Hf at 2.08 to 2.26 Å", "Bader_charge_in_r²SCAN_e": -1.34, "against": "the line of O on the same kind of site in the perfect crystal", "shift_eV": {"r²SCAN": 0.29, "HSE06": 0.3, "PBEsol": 0.29}, "shift_from_the_mean_line_of_all_its_sites_eV": {"r²SCAN": 0.54, "HSE06": 0.56, "PBEsol": 0.52}, "agreement_between_methods": "The three methods agree on the sign. They span 0.01 eV, or 3% of their mean size.", "parts_in_r²SCAN_eV": {"initial_state": 0.26, "screening": 0.03}, "alignment_and_images_included_in_r²SCAN_eV": 0.07, "reference_sites_in_r²SCAN": [{"is_this_atom's": true, "share": 0.5, "neighbours": "4 Hf at 2.14 to 2.25 Å", "Bader_charge_e": -1.35, "shift_from_the_mean_eV": 0.24}, {"share": 0.5, "neighbours": "3 Hf at 2.04 to 2.14 Å", "Bader_charge_e": -1.29, "shift_from_the_mean_eV": -0.24}]}, {"line": "O 1s", "atom": "O7", "which": "of the O at and around the defect, the one with the largest negative initial-state shift, which is on or near a site of its own, 2.8 Å from the nearest part of the defect", "neighbours_in_r²SCAN": "3 Hf at 2.03 to 2.25 Å", "Bader_charge_in_r²SCAN_e": -1.29, "against": "the line of O on the same kind of site in the perfect crystal", "shift_eV": {"r²SCAN": -0.3, "HSE06": -0.3, "PBEsol": -0.27}, "shift_from_the_mean_line_of_all_its_sites_eV": {"r²SCAN": -0.54, "HSE06": -0.56, "PBEsol": -0.51}, "agreement_between_methods": "The three methods agree on the sign. They span 0.03 eV, or 10% of their mean size.", "parts_in_r²SCAN_eV": {"initial_state": -0.18, "screening": -0.12}, "alignment_and_images_included_in_r²SCAN_eV": 0.07, "reference_sites_in_r²SCAN": [{"share": 0.5, "neighbours": "4 Hf at 2.14 to 2.25 Å", "Bader_charge_e": -1.35, "shift_from_the_mean_eV": 0.24}, {"is_this_atom's": true, "share": 0.5, "neighbours": "3 Hf at 2.04 to 2.14 Å", "Bader_charge_e": -1.29, "shift_from_the_mean_eV": -0.24}]}], "structure_in_r²SCAN": {"shape": "One S lies 0.70 Å from a 3-fold site of O, with 4 Hf at 2.37 to 3.05 Å and 8 O at 2.68 to 3.00 Å. The site of O that holds S is of kind 2 of 2, which has 3 Hf at 2.04 to 2.14 Å in the perfect crystal.", "largest_force_eV_per_Å": 0.03, "triplet_above_the_closed_shell_at_this_structure_and_k_point_eV": 4.18, "nearest_and_most_shifted_atoms": {"columns": "atom, x, y and z (Å from the defect's middle), Bader charge (e), and initial-state shift (eV; Hf 4f and O 1s) from its own site in the perfect crystal, or for one of the defect's own atoms from its reference", "rows": ["S1 0.000 0.000 0.000 -1.11 –", "Hf2 -1.071 2.097 0.261 +2.54 -0.10", "Hf3 2.214 -0.820 -0.242 +2.54 -0.08", "Hf4 -0.490 -0.334 -2.466 +2.58 +0.10", "O5 1.004 -2.459 0.356 -1.29 -0.15", "O6 -2.063 0.886 -1.480 -1.35 -0.05", "O7 -0.342 1.489 2.297 -1.29 -0.18", "O8 -1.603 -1.908 -1.293 -1.35 -0.06", "O9 1.297 -1.338 -2.160 -1.30 +0.03", "O10 -2.578 0.819 1.178 -1.35 -0.09", "O11 -2.006 -1.755 1.359 -1.35 -0.08", "O12 2.669 0.733 1.164 -1.35 +0.02", "Hf13 -1.324 -0.242 2.736 +2.64 +0.07", "O14 0.770 2.954 0.453 -1.29 +0.13", "Hf15 -3.096 -0.689 -0.270 +2.66 +0.08", "O16 0.411 -1.314 2.985 -1.30 +0.06", "Hf17 -0.875 -3.313 0.155 +2.65 +0.14", "O18 3.203 -1.784 1.374 -1.34 +0.17", "O19 -1.610 3.420 -1.229 -1.35 +0.15", "O20 -2.071 3.514 1.413 -1.34 +0.26", "O21 3.659 -1.909 -1.285 -1.34 +0.12"]}, "primitive_cell_Å": ["5.1136 0.0000 -0.0068", "0.0000 5.1816 0.0000", "-0.8647 0.0000 5.2237"], "supercell_matrix": [[-1, 2, -1], [1, 2, 1], [2, -1, -1]], "nearest_image_Å": 12.4}, "run_times": ["r²SCAN relaxation in VASP, with core levels and a triplet's single point (144 atoms): 564 s on 16 vCPUs (AMD EPYC).", "r²SCAN relaxation of the perfect cell in VASP, with core levels and Bader charges (144 atoms): 341 s on 16 vCPUs (AMD EPYC).", "r²SCAN single point in VASP, and its Bader charges in critic2, 2 runs (144 atoms): 274 to 348 s each on 16 vCPUs (AMD EPYC).", "r²SCAN single points without a core hole and with each, in VASP, from a semilocal warm-up, 3 runs (144 atoms): 580 to 891 s each on 16 vCPUs (AMD EPYC).", "HSE06 single point without a core hole, in VASP, from a semilocal warm-up, 2 runs (144 atoms): 1,096 to 1,598 s each on 16 vCPUs (Intel Xeon).", "HSE06 single point with a core hole, in VASP, from a semilocal warm-up, 6 runs (144 atoms): 1,254 to 1,933 s each on 16 vCPUs (AMD EPYC, Intel Xeon).", "PBEsol single points without a core hole and with each, in VASP, from a semilocal warm-up, 3 runs (144 atoms): 370 to 549 s each on 16 vCPUs (AMD EPYC, Intel Xeon).", "PBEsol single point without a core hole, in VASP, from a semilocal warm-up (144 atoms): 222 s on 16 vCPUs (AMD EPYC)."]}